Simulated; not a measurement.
{"series": "Capture at the (+1/0) level of v_Zn in crystalline InGaZnO₄, with Ga and Zn ordered in rows, alone and with a neighbouring defect", "what_changes": "the neighbour", "about": "These values are gathered from the members' own records, and the series may have further members that aren't given here. A pair of members is compared in the methods that have both. The methods disagree on it if two put it in opposite orders, each by more than any stated margin, and it's otherwise too close to tell if one is within that margin. Signs are counted likewise. A percentage is null where the mean size is within the margin. Agreement between methods doesn't show that they're right.", "quantities": [{"quantity": "the level above the valence band, in eV", "methods_and_checks": ["DFT, in supercells of 120 to 224 sites, with the screened hybrid HSE06, r²SCAN with 1/ε∞ of exact exchange (DD-r²SCAN), the middle-range hybrid HISS and plain r²SCAN. Each has its own band edges and its own curves, along the line between the two charges' minima. A small v is a vacancy. HSE06's levels passed their lab check, missing 55 measured ones, mostly in Si, Ge and GaN, by 0.13 eV on average (10% of the gap), while HISS's and r²SCAN's failed it. HSE06's differences within a host missed by 0.14 eV, nearly their own mean size, its only three in oxides were about 0.4 eV too shallow, and no gate oxide or silicon nitride was checked."], "members": [{"member": "v_Zn", "note": "0 is never the stable charge. Its own record has further notes.", "DD-r²SCAN": 1.86, "HISS": 1.83, "r²SCAN": 0.32}, {"member": "v_O–v_Zn", "note": "It lies on site 1 of O's 4 kinds (2 Ga and 2 Zn at a mean 1.99 Å in the crystal). +1 is never the stable charge. Its own record has further notes. It's outside the gap in r²SCAN.", "HSE06": 0.57, "DD-r²SCAN": 1.21, "HISS": 1.1, "r²SCAN": 0.0}, {"member": "N_O–v_Zn", "note": "0 is never the stable charge.", "HSE06": 2.33, "DD-r²SCAN": 2.96, "HISS": 2.88, "r²SCAN": 1.39}, {"member": "Mg_Zn–v_Zn", "note": "0 is never the stable charge.", "DD-r²SCAN": 1.86, "HISS": 1.83, "r²SCAN": 0.32}, {"member": "Al_Ga–v_Zn", "note": "0 is never the stable charge. Its own record has further notes.", "HSE06": 1.3, "DD-r²SCAN": 1.87, "HISS": 1.83, "r²SCAN": 0.33}, {"member": "W_In–v_Zn", "note": "It lies on site 1 of In's 2 kinds (6 O at a mean 2.19 Å in the crystal). It's outside the gap in r²SCAN.", "HSE06": 2.77, "DD-r²SCAN": 3.19, "HISS": 3.11, "r²SCAN": 1.98}]}, {"quantity": "the mean of the two charges' relaxation energies, in eV", "methods_and_checks": ["DFT, in supercells of 120 to 224 sites, with the screened hybrid HSE06, r²SCAN with 1/ε∞ of exact exchange (DD-r²SCAN), the middle-range hybrid HISS and plain r²SCAN. Each has its own band edges and its own curves, along the line between the two charges' minima. A small v is a vacancy. These missed their lab check: 20 in HSE06, mostly in GaN, were too large by 0.17 eV on average (53% of their mean), as an offset and not a factor, though changes within a host were good to 28%."], "members": [{"member": "v_Zn", "note": "0 is never the stable charge. Its own record has further notes. r²SCAN's rests on an extended curve.", "HSE06": 1.41, "DD-r²SCAN": 1.55, "HISS": 1.64, "r²SCAN": 0.99}, {"member": "v_O–v_Zn", "note": "It lies on site 1 of O's 4 kinds (2 Ga and 2 Zn at a mean 1.99 Å in the crystal). +1 is never the stable charge. Its own record has further notes. r²SCAN's rests on an extended curve.", "HSE06": 0.9, "DD-r²SCAN": 1.11, "HISS": 1.24, "r²SCAN": 0.4}, {"member": "N_O–v_Zn", "note": "0 is never the stable charge. HSE06's and r²SCAN's rest on an extended curve.", "HSE06": 1.39, "DD-r²SCAN": 1.49, "HISS": 1.56, "r²SCAN": 1.21}, {"member": "Mg_Zn–v_Zn", "note": "0 is never the stable charge. r²SCAN's rests on an extended curve.", "HSE06": 1.43, "DD-r²SCAN": 1.55, "HISS": 1.65, "r²SCAN": 1.13}, {"member": "Al_Ga–v_Zn", "note": "0 is never the stable charge. Its own record has further notes. r²SCAN's rests on an extended curve.", "HSE06": 1.42, "DD-r²SCAN": 1.55, "HISS": 1.65, "r²SCAN": 0.99}, {"member": "W_In–v_Zn", "note": "It lies on site 1 of In's 2 kinds (6 O at a mean 2.19 Å in the crystal). r²SCAN's rests on an extended curve.", "HSE06": 0.89, "DD-r²SCAN": 0.97, "HISS": 1.02, "r²SCAN": 0.77}], "agreement": {"margin": 0.03, "all methods": {"on_each_member's_sign": {"agree": 6, "disagree": 0}, "on_each_pair's_order": {"agree": 8, "disagree": 4, "too_close_to_tell": 3}}, "DD-r²SCAN against HSE06": {"on_each_member's_sign": {"agree": 6, "disagree": 0}, "on_each_pair's_order": {"agree": 9, "disagree": 0, "too_close_to_tell": 6}, "mean_difference": 0.13, "mean_absolute_difference_as_percent_of_the_mean_size": 10.5, "mean_absolute_difference_in_changes_between_members_as_percent_of_their_mean_size": 18.2}, "HISS against HSE06": {"on_each_member's_sign": {"agree": 6, "disagree": 0}, "on_each_pair's_order": {"agree": 9, "disagree": 0, "too_close_to_tell": 6}, "mean_absolute_difference_as_percent_of_the_mean_size": 17.7, "mean_absolute_difference_in_changes_between_members_as_percent_of_their_mean_size": 29.0}, "r²SCAN against HSE06": {"on_each_member's_sign": {"agree": 6, "disagree": 0}, "on_each_pair's_order": {"agree": 8, "disagree": 1, "too_close_to_tell": 6}, "mean_difference": -0.325, "mean_absolute_difference_as_percent_of_the_mean_size": 26.2, "mean_absolute_difference_in_changes_between_members_as_percent_of_their_mean_size": 64.7}}}, {"quantity": "the classical barrier to capturing an electron, in eV, where the level is in the gap and the curves give one under 2.5", "methods_and_checks": ["DFT, in supercells of 120 to 224 sites, with the screened hybrid HSE06, r²SCAN with 1/ε∞ of exact exchange (DD-r²SCAN), the middle-range hybrid HISS and plain r²SCAN. Each has its own band edges and its own curves, along the line between the two charges' minima. A small v is a vacancy. These missed their lab check: half of 16 in HSE06 were 0.12 to 2.3 eV where the measured activation energy is under 0.09, so a high one doesn't show that the real capture is slow."], "members": [{"member": "v_Zn", "note": "0 is never the stable charge. Its own record has further notes. r²SCAN's rests on an extended curve.", "HSE06": 0.0, "DD-r²SCAN": 0.05, "HISS": 0.04, "r²SCAN": 0.01}, {"member": "v_O–v_Zn", "note": "It lies on site 1 of O's 4 kinds (2 Ga and 2 Zn at a mean 1.99 Å in the crystal). +1 is never the stable charge. Its own record has further notes."}, {"member": "N_O–v_Zn", "note": "0 is never the stable charge.", "DD-r²SCAN": 0.03, "HISS": 0.03}, {"member": "Mg_Zn–v_Zn", "note": "0 is never the stable charge. r²SCAN's rests on an extended curve.", "HSE06": 0.0, "DD-r²SCAN": 0.05, "HISS": 0.03, "r²SCAN": 0.01}, {"member": "Al_Ga–v_Zn", "note": "0 is never the stable charge. Its own record has further notes. r²SCAN's rests on an extended curve.", "HSE06": 0.0, "DD-r²SCAN": 0.05, "HISS": 0.03, "r²SCAN": 0.01}, {"member": "W_In–v_Zn", "note": "It lies on site 1 of In's 2 kinds (6 O at a mean 2.19 Å in the crystal).", "DD-r²SCAN": 0.0, "HISS": 0.0}]}, {"quantity": "the classical barrier to capturing a hole, in eV, where the level is in the gap and the curves give one under 2.5", "methods_and_checks": ["DFT, in supercells of 120 to 224 sites, with the screened hybrid HSE06, r²SCAN with 1/ε∞ of exact exchange (DD-r²SCAN), the middle-range hybrid HISS and plain r²SCAN. Each has its own band edges and its own curves, along the line between the two charges' minima. A small v is a vacancy. These missed their lab check: half of 16 in HSE06 were 0.12 to 2.3 eV where the measured activation energy is under 0.09, so a high one doesn't show that the real capture is slow."], "members": [{"member": "v_Zn", "note": "0 is never the stable charge. Its own record has further notes. HSE06's, DD-r²SCAN's, HISS's and r²SCAN's rest on an extended curve.", "HSE06": 0.0, "DD-r²SCAN": 0.05, "HISS": 0.01, "r²SCAN": 0.07}, {"member": "v_O–v_Zn", "note": "It lies on site 1 of O's 4 kinds (2 Ga and 2 Zn at a mean 1.99 Å in the crystal). +1 is never the stable charge. Its own record has further notes. HSE06's and DD-r²SCAN's rest on an extended curve.", "HSE06": 0.02, "DD-r²SCAN": 0.01, "HISS": 0.0}, {"member": "N_O–v_Zn", "note": "0 is never the stable charge. DD-r²SCAN's and r²SCAN's rest on an extended curve.", "r²SCAN": 0.01}, {"member": "Mg_Zn–v_Zn", "note": "0 is never the stable charge. DD-r²SCAN's, HISS's and r²SCAN's rest on an extended curve.", "HSE06": 0.0, "DD-r²SCAN": 0.05, "HISS": 0.01}, {"member": "Al_Ga–v_Zn", "note": "0 is never the stable charge. Its own record has further notes. HSE06's, DD-r²SCAN's, HISS's and r²SCAN's rest on an extended curve.", "HSE06": 0.0, "DD-r²SCAN": 0.05, "HISS": 0.02, "r²SCAN": 0.07}, {"member": "W_In–v_Zn", "note": "It lies on site 1 of In's 2 kinds (6 O at a mean 2.19 Å in the crystal)."}]}]}